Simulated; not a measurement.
{"formula": "C32H18F4", "space_group": "P-1", "property": "band gap", "method": {"name": "HSE06, without phonons or spin–orbit coupling, but for the values that name the coupling", "program": "dft", "known_error": ""}, "notes": ["Coordinates of k are in the reciprocal axes of the conventional cell."], "structure": {"cell": {"a": 5.742, "b": 9.026, "c": 10.723, "alpha": 104.22, "beta": 100.84, "gamma": 99.96}, "sites": [["C", "2i", 0.003, 0.3501, 0.1164], ["C", "2i", 0.0047, 0.2537, 0.4854], ["C", "2i", 0.0443, 0.5859, 0.3056], ["C", "2i", 0.0886, 0.2241, 0.0535], ["C", "2i", 0.1046, 0.6386, 0.4445], ["C", "2i", 0.1197, 0.347, 0.765], ["C", "2i", 0.1418, 0.4571, 0.2365], ["C", "2i", 0.1739, 0.1938, 0.5563], ["C", "2i", 0.2225, 0.2375, 0.6951], ["C", "2i", 0.3155, 0.203, 0.1086], ["C", "2i", 0.3299, 0.0902, 0.5121], ["C", "2i", 0.3533, 0.0219, 0.385], ["C", "2i", 0.3696, 0.4341, 0.2911], ["C", "2i", 0.4019, 0.1496, 0.7457], ["C", "2i", 0.4554, 0.3088, 0.2276], ["C", "2i", 0.4746, 0.0672, 0.6236], ["H", "2i", 0.0225, 0.8577, 0.039], ["H", "2i", 0.0381, 0.78, 0.6221], ["H", "2i", 0.1759, 0.6368, 0.9268], ["H", "2i", 0.1642, 0.3813, 0.8725], ["H", "2i", 0.2321, 0.5881, 0.4991], ["H", "2i", 0.243, 0.0383, 0.2978], ["H", "2i", 0.3835, 0.1055, 0.0592], ["H", "2i", 0.3665, 0.7062, 0.73], ["H", "2i", 0.4835, 0.5177, 0.3821], ["F", "2i", 0.294, 0.0404, 0.8014], ["F", "2i", 0.4045, 0.7567, 0.1553]], "relaxed_in": "r²SCAN+rVV10", "starting_structure": "a measured one from the Crystallography Open Database"}, "values": {"band_gap_eV": 2.58, "gap_type": "indirect", "valence_top_at": "zone-boundary point k = (0, 0.5, 0)", "conduction_bottom_at": "zone-boundary point k = (−0.5, 0.5, 0.5)", "least_direct_gap_eV": 2.74, "least_direct_gap_at": "zone-boundary point k = (0, 0.5, 0)", "band_gap_with_spin_orbit_eV": 2.58}, "ground_state": {"method": "r²SCAN+rVV10", "program": "dft", "energy_above_hull_meV_per_atom": 193, "band_gap_eV": 2.03, "magnetic_order": "none"}, "notes_on_the_results": {"notes": ["Spin–orbit coupling doesn't change the gap in r²SCAN on this structure, and so is taken not to change HSE06's.", "The remaining notes are on the crystal's structure and ground state.", "Its volume ends 6% smaller than in the measured structure from which it began. The calculation leaves out thermal and zero-point expansion."]}, "run_times": {"this_property": ["HSE06 single point with band energies (54 atoms, 24 k-points, bands at 4 k-points): 31 s on 32 vCPUs (Intel Xeon).", "r²SCAN single point, 2 runs (54 atoms): 12 s (84 k-points) and 19 s (24 k-points) on 16 vCPUs.", "r²SCAN single point with band energies, 3 runs (54 atoms, 24 k-points): from 15 s (bands at 85 k-points) to 21 s (bands at 15 k-points) on 16 vCPUs, summing to 52 s.", "r²SCAN+SOC single point with band energies (54 atoms, 24 k-points, with a search for the band edges over many further k-points): 14 s on 16 vCPUs (AMD EPYC).", "Together these used 42 vCPU-minutes.", "Of these, the runs added for a study of the band edges with spin–orbit coupling (methods run: r²SCAN, r²SCAN+SOC) used 26 vCPU-minutes.", "A calculation may also rest on runs that weren't added for it."]}}